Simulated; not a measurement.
{"formula": "K2Fe(SO4)F3", "space_group": "Pbcn", "property": "refractive index and optical absorption", "method": {"name": "r²SCAN+U by independent particles, moved to HSE06's gap, without excitons, local fields, phonons or spin–orbit coupling", "program": "dft", "known_error": "We have no test on magnets, and in our tests on 54 other crystals with direct gaps over 1.2 eV, it missed the refractive index measured below the gap by 3% on average."}, "notes": ["In a magnet one shift for all transitions is crude, and those within an ion's own shell, which colour many such crystals, are missing.", "The onsets share the error of HSE06's gap. In our tests on 44 magnetic insulators of 3d metals, HSE06 missed the measured gap, mostly an edge of absorption, by 0.7 eV on average, and was usually too wide.", "Coordinates of k are in the reciprocal axes of the conventional cell.", "The remaining notes are on the crystal's structure and ground state.", "In our tests on oxides, the gap in r²SCAN with a U missed measured ones by 0.5 eV on average, and was about as often too wide as too narrow.", "r²SCAN+U can choose the wrong magnetic order, or give one to a crystal that really has none."], "structure": {"cell": {"a": 10.955, "b": 8.412, "c": 7.167}, "sites": [["K", "8d", 0.1967, 0.3284, 0.1877], ["Fe", "4a", 0, 0, 0], ["S", "4c", 0, 0.6854, 0.25], ["O", "8d", 0.0582, 0.2081, 0.6054], ["O", "8d", 0.0967, 0.4086, 0.8352], ["F", "4c", 0, 0.1027, 0.25], ["F", "8d", 0.1661, 0.0596, 0.9751]], "relaxed_in": "r²SCAN+U (U = 2.5 eV on Fe)", "starting_structure": "a calculated one from the Materials Cloud three-dimensional crystals database, as copied in the data set Massive Atomic Diversity"}, "values": {"refractive_index_at_long_wavelengths": 1.55, "electronic_permittivity": 2.39, "refractive_index_at_589_nm": 1.57, "refractive_index_at_589_nm_by_polarisation": {"along a": 1.56, "along b": 1.59, "along c": 1.55}, "birefringence_at_long_wavelengths": 0.032, "birefringence_at_589_nm": 0.038, "abbe_number": 38, "onset_of_direct_absorption_at_1_per_μm_eV": 4.09, "onset_above_band_gap_eV": 0.01, "onset_of_direct_absorption_at_10_per_μm_eV": 4.28, "direct_absorption_at_589_nm_per_μm": 0, "efficiency_of_an_ideal_solar_cell_0.5_μm_thick_by_direct_absorption_percent": 0.0}, "ground_state": {"method": "r²SCAN+U", "program": "dft", "energy_above_hull_meV_per_atom": 0, "magnetic_order": "antiferromagnetic"}, "notes_on_the_results": {"notes": ["Every transition is moved up by 1.18 eV, which makes the least direct gap 4.09 eV, as in HSE06. That is also its band gap, to within 0.02 eV.", "The transition across r²SCAN+U's least direct gap, at the zone-boundary point k = (0.5, 0, 0.5), is weak: its Kane energy 2|p|²/m is 0.01 eV, as a mean over polarisations (0.00 along a, 0.01 along b and 0.03 along c). Several states lie at each end, and the Kane energy is summed over those at one end. The first transition at that point whose mean Kane energy is 1 eV or more lies 1.83 eV higher.", "Some polarisation reaches 1 per μm at 4.09 eV, and at 4.28 eV all of them do, a spread of 0.19 eV. By axis, it is first reached at 4.28 eV along a, 4.09 eV along b and 4.09 eV along c. In between, the strongest absorption falls back to 0.11 per μm, at 4.22 eV.", "Up to 11 eV, the mean ε₂, smoothed by 0.1 eV, has 6 peaks, of which the lowest in energy and the most prominent are 0.58 at 4.5 eV, 1.2 at 6.0 eV, 0.99 at 7.9 eV and 0.59 at 8.6 eV."]}, "run_times": {"this_property": ["HSE06 single point with band energies (44 atoms, 12 k-points, bands at 7 k-points, spin-polarised): 66 s on 32 vCPUs (AMD EPYC).", "r²SCAN+U single point with independent-particle optics (44 atoms, 72 k-points, 36-point k-mesh for the optics, 328 bands, k·p interpolation between the k-points, spin-polarised): 2.2 min on 16 vCPUs (AMD EPYC).", "r²SCAN+U single point with independent-particle optics (44 atoms, 72 k-points, 1 k-point for the optics, 91 empty bands, spin-polarised): 2.2 min on 16 vCPUs (AMD EPYC).", "Together these used 1.8 vCPU-hours."]}}